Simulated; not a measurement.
{"formula": "Zr3Au4Al2", "space_group": "C2/m", "property": "electric field gradients and quadrupole couplings", "method": {"name": "r²SCAN", "program": "dft", "known_error": "These runs use the DFT code's usual PAW data, as the ground state did."}, "notes": ["The gradients are for atoms at rest. Vzz is the tensor's principal value of largest size. A coupling is the size of eQVzz/h, for the isotope's tabulated quadrupole moment Q (Stone, IAEA, INDC(NDS)-0833, 2021). A site's number counts its element's sites in the structure's order.", "Spin–orbit coupling is left out, which can move the gradients at and beside Au. In our tests it moved some heavy elements' by next to nothing, and Bi's in Bi₂Se₃ by over half.", "The gradients are those of the magnetic state, whose order, uneven filling of the orbitals or slight distortion can give a site a gradient or an asymmetry that the structure's symmetry forbids. Where it makes a site's atoms differ, the largest is given. An NQR line leaves out the hyperfine field of that order, which would split it."], "caution": "Some of these results are doubtful; see the notes after them.", "values": {"sites": {"Zr1": {"Vzz_1e21_V_per_m2": -5.38, "asymmetry": 0.46, "isotope": "91Zr", "quadrupole_coupling_size_MHz": 22.9, "highest_NQR_line_MHz": 6.61}, "Zr2": {"Vzz_1e21_V_per_m2": -5.13, "asymmetry": 0.1, "isotope": "91Zr", "quadrupole_coupling_size_MHz": 21.8, "highest_NQR_line_MHz": 6.54}, "Au1": {"Vzz_1e21_V_per_m2": 24.5, "asymmetry": 0.12, "Vzz_axis": "towards a neighbouring Al", "isotope": "197Au", "quadrupole_coupling_size_MHz": 324, "highest_NQR_line_MHz": 162}, "Au2": {"Vzz_1e21_V_per_m2": 25.4, "asymmetry": 0.2, "Vzz_axis": "at 89° to its shortest bond (to Al)", "isotope": "197Au", "quadrupole_coupling_size_MHz": 336, "highest_NQR_line_MHz": 169}, "Al": {"Vzz_1e21_V_per_m2": 3.26, "asymmetry": 0.22, "isotope": "27Al", "quadrupole_coupling_size_MHz": 11.5, "highest_NQR_line_MHz": 3.43}}}, "structure": {"cell": {"a": 10.026, "b": 4.594, "c": 8.481, "beta": 122.7}, "sites": [["Zr", "2a", 0, 0, 0], ["Zr", "4i", 0.3377, 0, 0.3272], ["Au", "4i", 0.0687, 0, 0.3936], ["Au", "4i", 0.2912, 0, 0.9443], ["Al", "4i", 0.384, 0, 0.7144]], "relaxed_in": "r²SCAN", "starting_structure": "a calculated one from the Alexandria database"}, "ground_state": {"method": "r²SCAN", "program": "dft", "energy_above_hull_meV_per_atom": 27, "magnetic_order": "ferrimagnetic", "kind_of_order_is_decided_in_this_method": false}, "notes_on_the_results": {"notes": ["By Löwdin's projections in the DFT code, Au1's d orbitals hold 9.53 electrons, and dxy + dx²−y² − (dxz + dyz)/2 − dz² is −0.05, with z along the axis of Vzz; Au2's d orbitals hold 9.54 electrons, and dxy + dx²−y² − (dxz + dyz)/2 − dz² is −0.05, with z along the axis of Vzz. These counts move charge from anions to cations, so they compare only between sites with like neighbours, and to about 0.03 electron. A positive imbalance makes Vzz more positive, but uneven p orbitals, which aren't counted, often outweigh it.", "The gradient at Au1 and Au2 is less sure than the known error says. Those of linear gold(I) were 11 to 38% too small, and those of square-planar gold(III) up to 1.9 mm/s off, most of all where the measured one is near zero.", "At Zr1, Zr2 and Al, a coarser mesh of k-points may change the gradient by up to a quarter, or by 0.04 × 10²¹ V/m² where it is small.", "The remaining notes are on the crystal's structure and ground state.", "The magnetic order is undecided, since the lowest states are too close to rank with confidence. DFT often gives a metal weak moments that the real one lacks, so this one's may not be real."]}, "run_times": {"this_property": ["r²SCAN single point with electric field gradients (9 atoms, 2,592 k-points, spin-polarised): 5.1 min on 16 vCPUs (Intel Xeon).", "r²SCAN single point with electric field gradients on a coarser k-mesh as a check (9 atoms, 1,176 k-points, spin-polarised): 3.2 min on 16 vCPUs (Intel Xeon).", "r²SCAN single point (9 atoms, 576 k-points, spin-polarised): 57 s on 16 vCPUs (AMD EPYC).", "Together these used 2.4 vCPU-hours."]}}